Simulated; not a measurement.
{"formula": "CsKGa2Cl8", "space_group": "R-3", "property": "electric field gradients and quadrupole couplings", "method": {"name": "r²SCAN+rVV10", "program": "dft", "known_error": "In our tests on 74 crystals, 83 quadrupole couplings of various elements lay typically 10% from the measured ones, and within 25% four times in five, though small ones can be far off."}, "notes": ["The gradients are for atoms at rest. Vzz is the tensor's principal value of largest size. A coupling is the size of eQVzz/h, for the isotope's tabulated quadrupole moment Q (Stone, IAEA, INDC(NDS)-0833, 2021). A site's number counts its element's sites in the structure's order.", "The remaining notes are on the crystal's structure and ground state.", "The gap of a halide in r²SCAN+rVV10 is typically 25 to 35% too narrow, by our tests."], "values": {"sites": {"Cs": {"Vzz_1e21_V_per_m2": -3.93, "asymmetry": 0.0, "isotope": "133Cs", "quadrupole_coupling_size_MHz": 0.326, "highest_NQR_line_MHz": 0.07}, "K": {"Vzz_1e21_V_per_m2": -0.023, "asymmetry": 0.0, "isotope": "39K", "quadrupole_coupling_size_MHz": 0.034, "highest_NQR_line_MHz": 0.017}, "Ga": {"Vzz_1e21_V_per_m2": -0.4, "asymmetry": 0.0, "isotope": "69Ga", "quadrupole_coupling_size_MHz": 1.67, "highest_NQR_line_MHz": 0.837}, "Cl1": {"Vzz_1e21_V_per_m2": 17.1, "asymmetry": 0.0, "Vzz_axis": "along c (towards a neighbouring Ga)", "isotope": "35Cl", "quadrupole_coupling_size_MHz": 33.7, "highest_NQR_line_MHz": 16.9}, "Cl2": {"Vzz_1e21_V_per_m2": 16.7, "asymmetry": 0.11, "Vzz_axis": "towards a neighbouring Ga", "isotope": "35Cl", "quadrupole_coupling_size_MHz": 33.0, "highest_NQR_line_MHz": 16.5}}}, "structure": {"cell": {"a": 6.654, "c": 28.151}, "sites": [["Cs", "3a", 0, 0, 0], ["K", "3b", 0, 0, 0.5], ["Ga", "6c", 0, 0, 0.2556], ["Cl", "6c", 0, 0, 0.3331], ["Cl", "18f", 0.0007, 0.387, 0.4369]], "relaxed_in": "r²SCAN+rVV10", "starting_structure": "a calculated one from the Alexandria database"}, "ground_state": {"method": "r²SCAN+rVV10", "program": "dft", "energy_above_hull_meV_per_atom": 5, "magnetic_order": "none"}, "notes_on_the_results": {"notes": ["By Löwdin's projections, Cl1's p orbital along the axis of Vzz holds 1.62 electrons, and the two across it 1.89 each on average; Cl2's p orbital along the axis of Vzz holds 1.63 electrons, and the two across it 1.91 each on average. These counts move charge from anions to cations, so they compare only between sites with like neighbours, and to about 0.03 electron. In our tests such counts followed large changes of a gradient, but not always those of about 10%."]}, "run_times": {"this_property": ["r²SCAN+rVV10 single point with electric field gradients (12 atoms, 108 k-points): 24 s on 4 vCPUs (Intel Xeon).", "r²SCAN+rVV10 single point (12 atoms, 108 k-points): 26 s on 4 vCPUs (Intel Xeon).", "Together these used 3.3 vCPU-minutes."]}}